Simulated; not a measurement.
{"fragment": "CH3CCHC", "formula": "C4H4", "face": "IrAl(110)", "about": "Part of a network of reactions for the thermal atomic layer deposition of IrAl on itself. The slab was cut from the crystal at rev-vdW-DF2's lattice (a = 3.006 Å), and is 6.5 Å thick, with its lowest 50% of atoms held and Al and Ir outermost. In rev-vdW-DF2 it had the lowest surface energy, by only 1 to 3%, of 8 endings of 5 low-index faces that aren't polar, each in its smallest cell, at chemical potentials midway between those of the film's equilibria with its two neighbouring solids. In rev-vdW-DF2's tests of this slab with Cl, CO and an adatom, a finer k-mesh than the energies' moved an energy of adsorption by up to 0.04 eV (2.2%), a wider cell (where the site was the same) by 0.02 eV (1.0%), and more held layers by 0.08 eV (4.1%), where the percentages are of those energies' mean size.", "method": "Plane-wave PAW DFT. rev-vdW-DF2 made the structures and vibrations, from starts that learned potentials proposed, and r²SCAN+rVV10, optB88-vdW and RPBE are single points on those structures. optB88-vdW is close kin to rev-vdW-DF2, so their agreement shows little, and RPBE has no dispersion, so it binds large fragments too weakly. A star marks what is adsorbed. Each fragment is alone in its cell on a clean face, where a film that grows is crowded and rough. Energies are electronic, with no zero-point energy unless they say so. The slab is Al32Ir32, with its lowest 32 atoms held, in a cell of 1.02 nm² by 22.5 Å, with a dipole correction. Its k-mesh is 2×2 shifted for structures and 3×3 for energies, which are extrapolated from a Gaussian smearing of 0.2 eV. Each energy had a search for lower electronic states. rev-vdW-DF2's also tested for a magnet, and the other methods have spin only where it found one. Free molecules and solids were relaxed in rev-vdW-DF2 too, in cells and meshes of their own, and each method has one cutoff for them and the slab. Atoms count as bonded within 1.22 times the sum of their covalent radii plus 0.1 Å, and hollows of different stacking aren't told apart. Wavenumbers are with the slab held still, so by the reduced mass the stretch of a bond to one of its atoms is too low, by up to about half where that atom is much the lighter.", "search": "The learned potential PET-MAD relaxed 112 starts, which were made by docking it at random sites. It then tried 64 changes to the lowest. Another learned potential relaxed 144 more starts. DFT relaxed 5 of the proposed structures.", "known_errors": ["Against 9 binding energies of H, O and small molecules on Ru, Rh and Ir, derived from measurements, the mean absolute error was 0.33 eV (29% of the mean size) in rev-vdW-DF2, 0.49 (43%) in r²SCAN+rVV10, 0.33 (29%) in optB88-vdW and 0.29 (25%) in RPBE. In rev-vdW-DF2, all of them were too strong. RPBE's error is mostly that of NH₃ and two alkanes, which it binds too weakly or not at all. In rev-vdW-DF2, 7 differences between them of over 0.2 eV (0.61 on average) were 25% off, and 100% had the right sign. So rev-vdW-DF2 missed our pass mark (0.2 eV and 25%, with differences under 50% off and 85% right in sign). Trends between faces are barely tested. No measured case had a halogen, a precursor or a large ligand, or was on Mo or a compound.", "A random 75 early fragments were searched again, about three times as hard and from another seed. In rev-vdW-DF2 that found a state over 0.1 eV lower (3% of a mean formation energy) in 6 of them, by at most 0.8 eV. The larger ones among them had had about 50 to 65 starts on PET-MAD, where later ones have 112."], "first_starts_that_became_something_else_on_PET-MAD": {"CH2CCHC* + H*": 3}, "formation_energy_eV": {"reaction": "4 CH4(g) → CH3CCHC* + 6 H2(g)", "rev-vdW-DF2": 4.66, "r²SCAN+rVV10": 5.05, "optB88-vdW": 4.7, "RPBE": 5.77, "range": "1.11 eV, 22% of their mean size (0.39 eV without RPBE)", "signs": "agree"}, "in_rev-vdW-DF2": {"bonded": "C to 1 Ir (×2)", "bonds_to_the_slab_Å": {"C1–Ir(s)": [1.8], "C4–Ir(s)": [2.04]}, "own_bonds_Å": {"C1–C2": 1.37, "C2–H3": 1.09, "C2–C4": 1.41, "C4–C5": 1.5, "C5–H6": 1.11, "C5–H7": 1.1, "C5–H8": 1.1}, "bader_charge_e": -0.35, "bader_charges_e": {"C1": -0.32, "C2": -0.02, "H3": 0.06, "C4": -0.14, "C5": 0.01, "H6": 0.03, "H7": 0.01, "H8": 0.02}, "work_function_eV": {"clean": 5.22, "with_it": 4.53}, "d_band_centre_of_the_bonded_atoms_when_clean_eV": -1.69, "largest_move_of_a_slab_atom_Å": 0.25, "wavenumbers_cm-1": "59 94 125 163 264 367 432 456 521 648 728 940 965 1059 1147 1306 1335 1396 1412 1428 2900 2955 2995 3041", "poses_and_their_eV_above_it_on_the_structures_mesh": [["C to 1 Ir (×2)", 0.0], ["C to 1 Al and 2 Ir; C to 1 Ir; C to 1 Al and 1 Ir", 0.08], ["C to 2 Al and 1 Ir; C to 1 Ir", 0.09], ["C to 2 Al and 1 Ir; C to 1 Al; C to 1 Al and 1 Ir", 0.11]], "structure_Å": "C1 0.00 0.00 1.67; C2 0.59 0.83 2.59; H3 0.50 0.69 3.67; C4 1.35 1.85 1.99; C5 2.10 2.77 2.90; H6 3.16 2.46 2.93; H7 1.71 2.73 3.93; H8 2.11 3.81 2.54; Ir(s) -0.40 -0.56 0.00; Ir(s) 1.37 1.93 -0.05"}, "run_times": ["a search for a fragment's poses with the learned potential PET-MAD (72 atoms): 264 s on 16 vCPUs (AMD EPYC).", "relaxations with a learned potential, and not DFT (72 atoms): 18 s on one shared H100.", "rev-vdW-DF2 relaxation of a slab, 6 runs (64 to 72 atoms): 18 to 269 s each on 16 vCPUs (AMD EPYC, Intel Xeon).", "rev-vdW-DF2 single point on a slab, with a search for lower electronic states, 4 runs (64 to 72 atoms): 18 to 298 s each on 16 vCPUs (AMD EPYC, Intel Xeon).", "r²SCAN+rVV10 single point on a slab, with a search for lower electronic states, 2 runs (64 to 72 atoms): 67 to 75 s each on 16 vCPUs (AMD EPYC).", "optB88-vdW single point on a slab, with a search for lower electronic states, 2 runs (64 to 72 atoms): 24 to 36 s each on 16 vCPUs (AMD EPYC).", "RPBE single point on a slab, with a search for lower electronic states, 2 runs (64 to 72 atoms): 18 to 22 s each on 16 vCPUs (AMD EPYC).", "rev-vdW-DF2 force constants of an adsorbate by finite differences in the DFT code, 2 runs (72 atoms): 203 to 392 s each on 16 vCPUs (AMD EPYC, Intel Xeon)."]}